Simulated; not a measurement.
{"formula": "Ti3Fe4Ge2Si2", "space_group": "Immm", "property": "magnetic ordering temperature, exchange couplings and magnons", "method": {"name": "r²SCAN linear response, with a classical Monte Carlo", "program": "The DFT code and UppASD 6.0.2"}, "notes": ["The spins are turned slightly, with all the electrons free to relax, and the energy is mapped on E = −Σ J e·e over pairs of unit vectors, so a positive J favours parallel spins.", "The Curie–Weiss temperature is much rougher than an ordering temperature, and can have the wrong sign where couplings compete.", "A coupling's neighbours are the number of such pairs that an atom of its first site has, on average.", "An element's sites are numbered as they come in the structure.", "The remaining notes are on the crystal's structure and ground state.", "r²SCAN puts the magnetic metals Cr, Fe and Co too low in energy beside many of their compounds, so one that has been made can seem unstable, most of all where that element is among its competing phases.", "r²SCAN can give a metal moments that are too large, or that the real one lacks, and can choose the wrong order."], "caution": "Some of these results are doubtful; see the notes after them.", "values": {"curie_temperature_K": 502, "mean_field_temperature_K": 885, "curie_weiss_temperature_K": 885, "model_keeps_the_order": true, "magnon_bandwidth_meV": 477, "spin_wave_stiffness_meV_Å2": 222, "exchange_stiffness_pJ_per_m": 4.5, "mean_spins_with_what_they_induce_μB": {"Fe": 1.9}, "chief_couplings": [{"pair": "Fe–Fe", "distance_Å": 2.61, "neighbours": 2, "J_meV": 47.6}, {"pair": "Fe–Fe", "distance_Å": 2.66, "neighbours": 1, "J_meV": 58.5}, {"pair": "Fe–Fe", "distance_Å": 3.62, "neighbours": 2, "J_meV": 35.5}, {"pair": "Fe–Fe", "distance_Å": 4.01, "neighbours": 1, "J_meV": -13.2}, {"pair": "Fe–Fe", "distance_Å": 4.18, "neighbours": 4, "J_meV": 5.0}, {"pair": "Fe–Fe", "distance_Å": 4.49, "neighbours": 2, "J_meV": -8.3}, {"pair": "Fe–Fe", "distance_Å": 4.51, "neighbours": 1, "J_meV": 20.0}]}, "structure": {"cell": {"a": 3.621, "b": 6.67, "c": 12.531}, "sites": [["Ti", "2a", 0, 0, 0], ["Ti", "4j", 0.5, 0, 0.3749], ["Fe", "8l", 0, 0.3007, 0.32], ["Ge", "4h", 0, 0.1967, 0.5], ["Si", "4i", 0, 0, 0.2197]], "relaxed_in": "r²SCAN", "starting_structure": "a guess, made by putting other elements into a known structure and scaling its cell"}, "ground_state": {"method": "r²SCAN", "program": "dft", "energy_above_hull_meV_per_atom": 67, "magnetic_order": "ferromagnetic", "kind_of_order_is_decided_in_this_method": false}, "notes_on_the_results": {"notes": ["In this calculation it is a metal. The moments on Ti1 (0.12 μB) and Ti2 (0.36 μB) count as induced, and not as spins. Induced moments are by Hirshfeld's partitioning.", "All of one atom's couplings add up to: Fe +229 meV. The model fades them out between 12 and 24 Å, and each sum is of the faded ones, though the chief couplings are given whole.", "In the model this order is stable against every small turn, so no spiral, canting or other order lies lower.", "Couplings that oppose this order cancel 32% of those that favour it. The Monte Carlo's figure is sensitive to errors in that share.", "The magnons are from linear spin-wave theory without anisotropy. Their stiffness is the geometric mean of three principal values that run from 96 to 410 meV Å². The higher magnons would be broadened by the electrons' spin flips.", "The response is on a k-mesh of 640 points, with a smearing of 0.1 eV.", "A metal's distant couplings converge slowly. In our test on 142 metals of up to 16 atoms, by the force theorem, a k-mesh 1.5 times as fine, with the couplings faded out by 36 Å, changed the mean-field temperature by a median 1%. It changed those stiffnesses and magnon speeds that we would give as values by a median 3%, and one in ten by over 14%, and it reversed the order's stability against small turns in 9 of the metals.", "The remaining notes are on the crystal's structure and ground state.", "The magnetic order is undecided, since the lowest states are too close to rank with confidence."]}, "run_times": {"this_property": ["r²SCAN single point (11 atoms, 120 k-points, spin-polarised, light settings): 13 s on 4 vCPUs (AMD EPYC).", "r²SCAN single point with exchange couplings (11 atoms, 640 k-points, spin-polarised): 9.1 min on 8 vCPUs (Intel Xeon).", "UppASD, classical Heisenberg Monte Carlo temperature scan with the model's ground state and spin waves (4 spins and 3,042 couplings per cell, supercells of some thousands of spins): 3.9 min on 4 vCPUs (Intel Xeon).", "Together these used 89 vCPU-minutes."]}}